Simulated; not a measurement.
{"formula": "LiBrO4·3H2O", "space_group": "P6_3mc", "property": "lattice thermal conductivity", "of": {"temperature_K": 300}, "method": {"name": "the phonons' Boltzmann equation with three-phonon, four-phonon and isotope scattering, and wave-like tunnelling between branches, on forces from r²SCAN+rVV10", "program": "The DFT code, phono3py 4.13 and FourPhonon 1.3, with our own scripts for the force constants", "known_error": "In our tests near 300 K, some in PBEsol, crystals that were too anharmonic for this method or had imaginary modes came out at 0.3 to 4 times the measured value."}, "notes": ["An element's sites are numbered in the order in which the structure lists them.", "Wavevectors q are in the reciprocal axes of the conventional cell.", "The remaining notes are on the crystal's structure and ground state.", "The gap in r²SCAN+rVV10 is typically 20 to 30% too narrow, by our tests."], "caution": "Some of these results are doubtful; see the notes after them.", "structure": {"cell": {"a": 7.719, "c": 5.309}, "sites": [["Li", "2a", 0, 0, 0], ["H", "12d", 0.0652, 0.3301, 0.2463], ["Br", "2b", "1/3", "2/3", 0.7861], ["O", "2b", "1/3", "2/3", 0.0908], ["O", "6c", 0.1209, 0.8791, 0.2498], ["O", "6c", 0.4475, 0.5525, 0.6802]], "relaxed_in": "r²SCAN+rVV10", "starting_structure": "a measured one from the Crystallography Open Database"}, "values": {"conductivity_W_per_m_K": null}, "ground_state": {"method": "r²SCAN+rVV10", "program": "dft", "energy_above_hull_meV_per_atom": 93, "magnetic_order": "none"}, "notes_on_the_results": {"notes": ["The conductivity isn't settled, since the calculation gives its phonons a mean width of 27.9% of their frequencies, counting none as over 100%, which is too wide for the method, whose limit is 8%. That width may be the method's error, since the crystal has stiff bonds, with phonons up to 3711 cm⁻¹, and where such bonds swing, as in a molecular ion, this method can overstate four-phonon scattering. Without four-phonon scattering, whose calculated rates are unsure once they are so high, the mean width would be 4.7%. The fitted force constants give no imaginary phonon.", "Much of the heat would pass by tunnelling between modes, which this method overestimates in a crystal of weakly bound layers, chains or molecules. The solution itself came to 1.79 W/(m K), as a mean over directions. That and the figures below may be far off, and count as no values. In our tests, crystals that were too anharmonic mostly came out at 0.4 to 0.9 times their measured conductivities, but CuI at 4 times. The force constants were fitted to the forces in 48 randomly displaced supercells, with Born charges found by perturbation theory with r²SCAN.", "By direction, the solution came to 2.01 W/(m K) in the plane of a and b, and 1.36 along c. The lowest isn't settled, since much of it is tunnelling between modes, which this method overestimates across weakly bound layers or chains. The middle principal value, 2.01, may be too high, since 67% of it is tunnelling between modes, which this method overestimates across weakly bound chains or molecules.", "The heat capacity is 2.68 MJ/(m³ K). In displacements as large as classical thermal motion's, the cubic forces are 20% of the harmonic ones. The strongest bonds set that figure, which says little of a loosely held atom. Over all the modes, most of which carry little heat, the phonons' widths are on average 27.9% of their frequencies, and would be 4.7% without four-phonon scattering. Four-phonon collisions make 38% of the scattering of those that carry the heat.", "Half of the heat is carried by phonons below 55 cm⁻¹, and nine tenths below 157, in a spectrum that reaches 3711 and whose widest gap runs from 1689 to 3621. Half is carried by free paths of over 4.2 nm, in modes that hold 1.4% of the heat capacity. Half is carried by phonons that are faster than 2.1 km/s, and half by those that live longer than 2.1 ps. These medians follow whichever modes still carry the heat, so more scattering can raise them.", "By frequency, in steps of 25 cm⁻¹ from zero, the shares of the heat are 10, 30, 27, 9, 8, 2, 5, 2 and 1%, with 5% above 225. By branch, counted from the lowest at each wavevector, the first 6 carry 18, 24, 23, 4, 4 and 1%, and the other 84 together 26%.", "These are the 8 modes with the largest shares of the heat on this mesh of 175 wavevectors, each with its number of equivalent wavevectors, its frequency, speed and lifetime, and their joint share: branch 3 at q = (1/5, 0, 1/7), ×12, 55 cm⁻¹, 3.8 km/s, 3.3 ps, 9.8%; branch 2 at q = (1/5, 0, 0), ×6, 28 cm⁻¹, 2.7 km/s, 6.8 ps, 6.3%; branch 2 at q = (1/5, 0, 1/7), ×12, 33 cm⁻¹, 2.4 km/s, 4.7 ps, 5.7%; branch 1 at q = (1/5, 0, 0), ×6, 21 cm⁻¹, 2.1 km/s, 10 ps, 5.7%; branch 3 at q = (1/5, 0, 0), ×6, 49 cm⁻¹, 3.8 km/s, 2.4 ps, 4.2%; branch 2 at q = (0, 0, 1/7), ×2, 18 cm⁻¹, 2.1 km/s, 12 ps, 2.3%; branch 1 at q = (0, 0, 1/7), ×2, 18 cm⁻¹, 2.1 km/s, 12 ps, 2.3%; branch 1 at q = (1/5, 0, 1/7), ×12, 32 cm⁻¹, 2.0 km/s, 2.6 ps, 2.2%. The modes nearest Γ also stand for the longer waves that the mesh misses, so their shares, and those of the lowest frequencies, depend on the mesh. The four-phonon rates are sampled at random, so the lifetime and share of a mode that is scattered mostly that way can be far off.", "It would be 43% higher without four-phonon scattering, 1% higher with one isotope of each element, and the same by relaxation times, which treat every collision as resisting the flow. Tunnelling between modes gives 58% of it, or 1.0 W/(m K), which is left out of the shares of the heat above. Our own correction for the longest sound waves, which phono3py's mesh samples poorly, gives 7% of the conductivity. In grains of 100 nm, whose walls scatter every phonon, it is 1.73 W/(m K), or 97% as much. That includes 1.0 W/(m K) of tunnelling, which was calculated again with the walls' scattering added to the modes' widths. Of the heat in those grains, tunnelling aside, half is carried below 55 cm⁻¹ and nine tenths below 159, and the lowest three branches carry 62%. Tunnelling isn't calculated again for the mean values without four-phonon scattering and with one isotope of each element, but is held at 1.0 W/(m K).", "By the fitted force constants, the lowest optical mode at Γ is 64 cm⁻¹, moving the atoms mostly along c, with 71% of its kinetic energy on O (58% on O2) and 17% on Br; and the lowest mode of the waves that double the cell, at M, is 48 cm⁻¹, moving the atoms mostly along c, with 53% of its kinetic energy on Br and 47% on O (34% on O3 and 12% on O1). A mode can be low because its atoms are heavy, so these shares needn't show which atom is held most loosely.", "At 300 K its phonons are strongly damped. Heat then also shifts their frequencies, which is left out, and can change the value by a third or more. The widths and the four-phonon share may be too high, and the conductivity too low, since the crystal has stiff bonds, with phonons up to 3711 cm⁻¹, and where such bonds swing, as in a molecular ion, this method can overstate four-phonon scattering. Hydrogen's zero-point motion is large, and its effect on the force constants is left out. In our test, r²SCAN gave LiH 1.5 times its measured conductivity, and NaH 3 times a pressed pellet's.", "A separate calculation of its harmonic spectrum, by frozen waves, found no imaginary mode at its own wavevectors.", "The remaining notes are on the crystal's structure and ground state.", "Its volume ends 7% smaller than in the measured structure from which it began. The calculation leaves out thermal and zero-point expansion."]}, "run_times": {"this_property": ["Drawing of randomly displaced supercells: 3 s on 4 vCPUs (AMD EPYC).", "r²SCAN+rVV10 single point, 52 runs: from 4 s (120 atoms, 2 k-points) to 18 s (150 atoms, 2×2×2 k-mesh) on 16 vCPUs (AMD EPYC), summing to 8.1 min.", "r²SCAN DFPT permittivity and Born charges with their ground state (30 atoms, 45 k-points, further k-points of its own for the field's response): 15 s on 16 vCPUs (AMD EPYC).", "phono3py and FourPhonon, phonon Boltzmann transport with three-phonon scattering and randomly sampled four-phonon processes, after a fit of force constants to given forces (30 atoms, 175 three-phonon q-points): 3.9 min on 16 vCPUs (AMD EPYC).", "Together these used 3.3 vCPU-hours."]}}